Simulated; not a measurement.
{"formula": "CaSiP2", "space_group": "I-42d", "property": "surface energy and band edges", "of": {"face": "(0 0 1)", "termination": "half a plane of P, with CaSi at 1.00 Å beneath it as cut"}, "method": {"name": "r²SCAN on a slab, with HSE06 for the band edges that are marked so", "program": "dft", "known_error": "In our tests on ten faces, ionisation energies were on average 0.4 eV off in HSE06 and 0.8 in r²SCAN, and up to 1.1 and 1.7 too low (MgO), and seven faces' affinities 0.3 and 0.4 eV off on average, and up to 0.9 and 1.2; the surface energy is untested."}, "notes": ["The band edges are the crystal's own, and leave out the face's states in the gap.", "The cut leaves half of one plane on each side, and a face that ends in a whole plane can have very different values.", "The slab is bare and stoichiometric. A learned potential (PET-OMat) chose its cut and starting positions, from which r²SCAN relaxed it, with its middle held. A reconstruction may have been missed.", "The remaining notes are on the crystal's structure and ground state.", "The gap in r²SCAN is typically 20 to 30% too narrow, by our tests."], "caution": "Some of these results are doubtful; see the notes after them.", "structure": {"cell": {"a": 6.594, "c": 7.969}, "sites": [["Ca", "4a", 0, 0, 0], ["Si", "4b", 0, 0, 0.5], ["P", "8d", 0.3278, 0.25, 0.125]], "relaxed_in": "r²SCAN", "starting_structure": "a calculated one from the Alexandria database", "slab": {"atoms": 40, "thickness_A": 19.9, "surface_cell": {"a": 6.59, "b": 6.59, "gamma": 90.0}}}, "values": {"surface_energy_J_per_m2": null, "ionisation_energy_eV": 4.84, "electron_affinity_eV": 3.2, "ionisation_energy_hse06_eV": 5.08, "electron_affinity_hse06_eV": 3.03, "gap_at_face_eV": 1.21, "empty_surface_states_below_conduction_bottom_eV": 0.44, "tensile_surface_stress_averaged_over_directions_N_per_m": -0.1, "outer_atoms_move_out_from_slab_middle_A": {"P": -0.28}}, "ground_state": {"method": "r²SCAN", "program": "dft", "energy_above_hull_meV_per_atom": 27, "magnetic_order": "none"}, "notes_on_the_results": {"notes": ["Relaxed in a learned potential, the crystal would itself distort in this face's cell. That may have lowered the surface energy by up to 0.09 J/m², so it isn't given as a value. The slab's free planes may have distorted too, so its other values are less sure.", "The cut breaks 4.6 Ca–P (2.90 Å) and 4.6 Si–P (2.24 Å) bonds per nm², besides 13.8 Ca–P (3.60 Å) contacts, for the two new faces together.", "The remaining notes are on the crystal's structure and ground state.", "Another structure of this formula, one from the Materials Project in space group P4_12_12, lies 13 meV per atom below the crystal."]}, "run_times": {"this_property": ["The learned potential PET-OMat, first guess at the structure, which DFT may not use (8 atoms): 10 s on 4 vCPUs (AMD EPYC).", "The learned potential PET-OMat, screening and relaxations of candidate slabs, 3 runs (at most 128 atoms): from 85 s (1 face) to 7.9 min (13 faces) on 16 vCPUs, summing to 12 min.", "r²SCAN relaxation in a fixed cell, 6 runs (cell with vacuum): from 19 s (24 atoms, 9 k-points, 6 steps) to 1.9 min (64 atoms, 12 k-points, 9 steps) on 16 vCPUs (Intel Xeon), summing to 5.6 min.", "r²SCAN single point, 10 runs: from 9 s (24 atoms, 4 k-points, cell with vacuum) to 99 s (8 atoms, 1,053 k-points) on 4 vCPUs (Intel Xeon), summing to 5.9 min.", "r²SCAN single point, 10 runs: from 24 s (48 atoms, 6 k-points, cell with vacuum) to 3.6 min (64 atoms, 54 k-points, cell with vacuum) on 16 vCPUs (Intel Xeon), summing to 12 min.", "r²SCAN single point with band energies, 3 runs (cell with vacuum): from 57 s (40 atoms, 16 k-points, bands at 20 k-points) to 1.9 min (64 atoms, 15 k-points, bands at 14 k-points) on 16 vCPUs (Intel Xeon), summing to 4.2 min.", "r²SCAN single point with band energies (8 atoms, 75 k-points, bands at 1 k-point): 8 s on 4 vCPUs (Intel Xeon).", "HSE06 single point with band energies (8 atoms, 75 k-points, bands at 4 k-points): 21 s on 16 vCPUs (Intel Xeon).", "HSE06 single point, 3 runs (cell with vacuum): from 24 s (24 atoms, 4 k-points) to 3.5 min (48 atoms, 6 k-points) on 16 vCPUs (Intel Xeon), summing to 4.4 min.", "Together these used 11 vCPU-hours.", "These runs were for 5 cuts of its faces together."]}}